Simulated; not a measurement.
{"formula": "NaTlIn2Br4", "space_group": "P2/m", "property": "Bader charges", "method": {"name": "r²SCAN+rVV10, with Bader's analysis of the density", "program": "our DFT code", "known_error": "In our tests on over 100 crystals, our DFT code's and VASP's mean charges of an element differed by 0.01 e in the median, and by about 0.3 e at most, in perchlorates, where our DFT code's match a calculation with all the electrons."}, "notes": ["A Bader charge is not an oxidation state: in a salt it's usually smaller, and in an alloy it also counts how the atoms share the space.", "Our own script averages the atoms' charges, and gives any maximum of the density on a bond between two like atoms of a non-metal or metalloid to those atoms.", "The values leave out spin–orbit coupling.", "The remaining notes are on the crystal's structure and ground state.", "Without spin–orbit coupling, the gap in r²SCAN+rVV10 of a halide of Tl or Pb is typically about 10% too narrow.", "With spin–orbit coupling a gap in r²SCAN+rVV10 is usually too narrow, so it needn't be nearer the real one than the gap without."], "values": {"mean_charges_e": {"Na": 0.88, "Tl": 0.64, "In": 0.72, "Br": -0.74}, "mean_basin_volumes_Å3": {"Na": 10.4, "Tl": 31.3, "In": 31.6, "Br": 40.3}}, "structure": {"cell": {"a": 7.903, "b": 4.468, "c": 7.944, "beta": 108.52}, "sites": [["Na", "1a", 0, 0, 0], ["Tl", "1e", 0.5, 0.5, 0], ["In", "1f", 0, 0.5, 0.5], ["In", "1g", 0.5, 0, 0.5], ["Br", "2m", 0.2347, 0, 0.7614], ["Br", "2n", 0.2268, 0.5, 0.2287]], "relaxed_in": "r²SCAN+rVV10", "starting_structure": "a calculated one from the Alexandria database"}, "ground_state": {"method": "r²SCAN+rVV10", "program": "our DFT code", "energy_above_hull_meV_per_atom": 67, "magnetic_order": "none"}, "run_times": {"this_property": ["Our DFT code, r²SCAN+rVV10 single point with Bader charges (8 atoms, 144 k-points): 38 s on 4 vCPUs (Intel Xeon)."]}}